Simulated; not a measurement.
{"formula": "MgTiO3", "space_group": "R-3", "property": "point defect", "of": {"defect": "Nb on Ti's site"}, "method": {"name": "DD-RSH-CAM supercell at one k-point, with the atoms held where r²SCAN left them after a search in PBEsol, and corrected for its size", "program": "VASP 6.6.1, with our DFT code for the band gap and the permittivities, and pydefect 0.10.1 for the correction", "known_error": "Seventeen donors' levels were 0.19 eV from measured ones on average, but the six deeper than 0.1 eV were 0.4 off and the worst 1.7."}, "notes": ["Charges from +1 to −1 were calculated, in a supercell of 80 atoms whose images lie 10.1 Å apart. There, at one mean-value k-point, away from Γ, VASP relaxed eight defect structures with PBEsol, and then, with r²SCAN, the best at each charge that the defect held. A relaxation stops, often at its first step in the second functional, once it is predicted to gain under 4 meV more in the first or 8 meV in the second, and that gain is counted. One that runs out of steps may have up to 50 meV left. The size correction (after Kumagai and Oba) uses a static permittivity of 12 to 21 by axis.", "VASP then ran DD-RSH-CAM on three of the defect's structures and on the perfect cell, with the atoms held. Those are the states that were stable in r²SCAN or might become so, and the hybrid hasn't tested any other charge. The valence-band top is the perfect cell's highest level, moved by r²SCAN's step from its k-point to the true top, and the gap of 6.8 eV is DD-RSH-CAM's by our DFT code. DD-RSH-CAM's share of exact exchange falls from 100% at short range to 23% at long range, which is the inverse of the crystal's electronic permittivity, and is half way between at 0.3 Å. Where a band edge is made of d levels whose shell isn't full, DD-RSH-CAM's gap can be far too wide: by 1 to 3 eV in the monoxides from MnO to NiO (Liu et al., 2020, J. Phys.: Condens. Matter 32, 015502). In our tests it is 0.7 eV too wide in TiO₂, whose shell is empty, and in LiCoO₂, whose cobalt has no moment, it is 6.5 eV where HSE06 gives 4.2.", "Where Nb has a partly filled d or f shell, its levels are less sure, since its structures and spins are r²SCAN's, and a hybrid too can misplace such a shell.", "Only the nearest neighbours are listed, so longer bonds may be left out.", "The remaining notes are on the crystal's structure and ground state.", "In a wide-gap oxide of Ti, V, Nb, Ta, Mo or W, the gap in r²SCAN is typically 0 to 15% below the measured edge of absorption, by our tests."], "caution": "Some of these results are doubtful; see the notes after them.", "values": {"host_band_gap_eV": 6.77, "stable_charges": [1, 0, -1], "transition_levels": [{"charges": "+1/0", "above_valence_band_eV": 5.2, "below_conduction_band_eV": 1.57}, {"charges": "0/-1", "above_valence_band_eV": 5.78, "below_conduction_band_eV": 0.99}]}, "structure": {"cell": {"a": 5.054, "c": 13.879}, "sites": [["Mg", "6c", 0, 0, 0.1454], ["Ti", "6c", 0, 0, 0.356], ["O", "18f", 0.0177, 0.3717, 0.92]], "relaxed_in": "r²SCAN", "starting_structure": "a measured one from the Crystallography Open Database"}, "ground_state": {"method": "r²SCAN", "program": "our DFT code", "energy_above_hull_meV_per_atom": 0, "magnetic_order": "none"}, "notes_on_the_results": {"notes": ["As the Fermi level rises through the gap, the defect's charge goes from +1 to 0, then −1. (+1/0) lies 5.20 eV above the valence-band top and 1.57 eV below the conduction-band bottom. (0/−1) lies 5.78 eV above the valence-band top and 0.99 eV below the conduction-band bottom.", "Counting from the valence-band top, the study from r²SCAN's energies, in HSE06's gap of 5.3 eV, has (+1/0) at 4.36 eV; (0/−1) at 4.84 eV. That puts (+1/0) 0.95 eV and (0/−1) 0.47 eV below HSE06's conduction-band bottom.", "At a charge of +1, it has 6 O at 1.92 to 2.11 Å, where Ti had 6 O at 1.86 to 2.10 Å. At a charge of 0, with one unpaired electron and 89% of the atoms' spin on one Nb and one Ti, it has 6 O at 1.93 to 2.18 Å, where Ti had 6 O at 1.86 to 2.10 Å. At a charge of −1, it has 6 O at 1.94 to 2.22 Å, where Ti had 6 O at 1.86 to 2.10 Å.", "At a charge of −1, DD-RSH-CAM leaves a force of 1.4 eV/Å, net of any in the perfect cell, on an atom, so that state might gain up to some tenths of an eV by relaxing.", "In the study in r²SCAN, the last electron at a charge of −1 is bound hardly more deeply, if at all, than one that traps itself in the perfect crystal, which gains 0.71 eV with its self-interaction avoided. So it may belong or pass to the host, and that charge may not be stable."]}, "run_times": {"this_property": ["Our DFT code, r²SCAN DFPT permittivity and Born charges with their ground state (10 atoms, 98 k-points, 98-point k-mesh for the density and further k-points of its own for the field's response): 3 s on 16 vCPUs (AMD EPYC).", "Our DFT code, RPA@r²SCAN dielectric matrix at one q-point with its ground state (10 atoms, 9 k-points, 918 empty bands, 150 eV screening cutoff): 6 s on 16 vCPUs (AMD EPYC).", "Our DFT code, DD-RSH-CAM single point (10 atoms, 4×4×4 k-mesh): 8 s on 16 vCPUs (AMD EPYC).", "Our DFT code, DD-RSH-CAM's screened stand-in single point with band energies (10 atoms, 4×4×4 k-mesh, bands at 4 k-points): 24 s on 16 vCPUs (Intel Xeon).", "Our DFT code, r²SCAN single point (10 atoms, 98 k-points): 4 s on 4 vCPUs (AMD EPYC).", "Our DFT code, HSE06 single point with band energies (10 atoms, 4×4×4 k-mesh, bands at 4 k-points): 26 s on 16 vCPUs (AMD EPYC).", "Our DFT code, r²SCAN single point with band energies (10 atoms, 6×6×6 k-mesh, bands at 4 k-points): 7 s on 4 vCPUs (AMD EPYC).", "Our DFT code, r²SCAN DFPT Γ-point phonons, permittivity and Born charges with their ground state (10 atoms, 98 k-points, 98-point k-mesh for the density and further k-points of its own for the field's response): 7 s on 16 vCPUs (AMD EPYC).", "pydefect, finite-size charge corrections, 10 runs: 1 to 3 s each on 4 vCPUs, summing to 21 s.", "Its runs, timed or not, include those on the perfect crystal, and the semilocal search for the defect's structures."]}}